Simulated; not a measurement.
{"formula": "LiLaTiO4", "space_group": "P4/nmm", "property": "refractive index and optical absorption", "method": {"name": "r²SCAN by independent particles, moved to HSE06's gap, without excitons, local fields, phonons or spin–orbit coupling", "program": "dft", "known_error": "In our tests on 54 crystals with direct gaps over 1.2 eV, it missed the refractive index measured below the gap by 3% on average, while Abbe numbers were about a quarter too high, and absorption near the edge was often only half the measured."}, "notes": ["r²SCAN misplaces the f levels of La, so the transitions from or to them are unreliable.", "The onsets share the error of HSE06's gap. In our tests on 35 oxides of early transition metals to which it gave over 4 eV, HSE06's gap was always wider than the measured one, mostly an edge of absorption, by 1.0 eV on average.", "The remaining notes are on the crystal's structure and ground state.", "The gap in r²SCAN is typically 20 to 30% too narrow, by our tests."], "values": {"refractive_index_at_long_wavelengths": 2.06, "electronic_permittivity": 4.25, "refractive_index_at_589_nm": 2.11, "refractive_index_at_589_nm_by_polarisation": {"across c": 2.1, "along c": 2.12}, "birefringence_at_long_wavelengths": 0.027, "birefringence_at_589_nm": 0.02, "abbe_number": 30, "onset_of_direct_absorption_at_1_per_μm_eV": 4.2, "onset_above_band_gap_eV": 0.17, "onset_of_direct_absorption_at_10_per_μm_eV": 5.11, "direct_absorption_at_589_nm_per_μm": 0, "efficiency_of_an_ideal_solar_cell_0.5_μm_thick_by_direct_absorption_percent": 0.0}, "structure": {"origin_choice": 2, "cell": {"a": 3.746, "c": 12.233}, "sites": [["Li", "2a", 0.75, 0.25, 0], ["La", "2c", 0.25, 0.25, 0.3816], ["Ti", "2c", 0.25, 0.25, 0.7965], ["O", "2c", 0.25, 0.25, 0.5768], ["O", "2c", 0.25, 0.25, 0.9416], ["O", "4f", 0.75, 0.25, 0.2428]], "relaxed_in": "r²SCAN", "starting_structure": "a measured one from the Crystallography Open Database"}, "ground_state": {"method": "r²SCAN", "program": "dft", "energy_above_hull_meV_per_atom": 23, "magnetic_order": "none"}, "notes_on_the_results": {"notes": ["Every transition is moved up by 1.20 eV, which makes the least direct gap 4.14 eV, as in HSE06. The band gap in HSE06 is 4.03 eV, and without phonons nothing is absorbed between the two.", "The transition across r²SCAN's least direct gap, at Γ, is forbidden or nearly so: its Kane energy 2|p|²/m is under 0.01 eV. The first transition at that point whose mean Kane energy is 1 eV or more lies 0.20 eV higher.", "Some polarisation reaches 1 per μm at 4.17 eV, and at 5.23 eV all of them do, a spread of 1.06 eV. By axis, it is first reached at 4.17 eV across c and 5.23 eV along c.", "Up to 11 eV, the mean ε₂, smoothed, has peaks of 5.6 at 7.7 eV, 6.4 at 9.8 eV and 5.3 at 10.7 eV."]}, "run_times": {"this_property": ["HSE06 single point with band energies (14 atoms, 50 k-points, bands at 5 k-points): 19 s on 16 vCPUs (AMD EPYC).", "r²SCAN single point with independent-particle optics, 2 runs (14 atoms, 128 k-points): 16 s (1 k-point for the optics, 56 empty bands) and 3.3 min (73 empty bands) on 4 vCPUs (AMD EPYC).", "Together these used 19 vCPU-minutes."]}}